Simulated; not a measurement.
{"formula": "NaVO3", "space_group": "C2/c", "property": "relaxed structure and ground state", "method": {"name": "HSEsol", "program": "dft", "in_general": "The crystal is relaxed with density functional theory in a plane-wave PAW code, using HSEsol, a hybrid of PBEsol with a quarter of exact exchange at short range, with spin. DFT starts from a learned potential's guess (PET-MAD or PET-OMat) where that lies near the starting structure, and from the starting structure too where the guess goes far. A few collinear magnetic orders are tried wherever a moment survives, and the relaxation keeps the starting symmetry unless such an order lowers it. All this is at 0 K, for perfectly ordered crystals, without zero-point energy, spin–orbit coupling, a Hubbard U or long-range dispersion forces. Here r²SCAN relaxes each crystal first and searches its magnetic orders. HSEsol then relaxes it again on a coarser k-mesh, and its energy is corrected to the usual mesh by the change that r²SCAN shows between the two. In HSE06, where we tested it, that leaves an error of about 2 meV per atom in an insulator, and up to 20 in a metal. Where both functionals give a crystal no moments and a gap of over 0.15 eV, and r²SCAN shows that the coarser mesh displaces its structure, that is corrected in the same way.", "caveats": ["HSEsol keeps HSE06's screening length, which HSE06's authors chose partly by its agreement with 13 solids' measured band gaps, and this crystal may have been among them.", "It was published in Cc, but has C2/c within 0.1 Å."]}, "structure": {"cell": {"a": 10.556, "b": 9.476, "c": 5.845, "beta": 109.74}, "sites": [["Na", "4e", 0, 0.0899, 0.25], ["Na", "4e", 0, 0.7194, 0.25], ["V", "8f", 0.2074, 0.4115, 0.2303], ["O", "8f", 0.1289, 0.099, 0.6687], ["O", "8f", 0.1428, 0.2557, 0.1759], ["O", "8f", 0.1491, 0.4991, 0.4462]], "relaxed_in": "HSEsol", "starting_structure": "a measured one from the Crystallography Open Database", "before_relaxation": {"space_group": "Cc", "cell": {"a": 10.494, "b": 9.434, "c": 5.863, "beta": 108.8}, "sites": [["Na", "4a", 0, 0.088, 0], ["Na", "4a", 0, 0.295, 0.5], ["V", "4a", 0.2076, 0.4102, 0.9887], ["V", "4a", 0.2925, 0.0897, 0.5109], ["O", "4a", 0.127, 0.099, 0.414], ["O", "4a", 0.143, 0.252, 0.933], ["O", "4a", 0.147, 0.494, 0.213], ["O", "4a", 0.352, 0.008, 0.292], ["O", "4a", 0.356, 0.247, 0.574], ["O", "4a", 0.373, 0.399, 0.085]]}}, "values": {"volume_Å3_per_atom": 13.76, "density_g_per_cm3": 2.94, "formation_energy_eV_per_atom": -2.406, "band_gap_eV": 5.03, "least_direct_gap_eV": 5.06, "magnetic_order": "none"}, "measured": ["Measured at an unlisted temperature, in space group Cc: a = 10.494 Å, b = 9.434 Å, c = 5.863 Å and β = 108.80° (Ferroelectrics 9, 49, 1975; COD 1536810). The relaxed volume is 0.1% larger. The relaxed crystal is more symmetric than the measured one: its cell's shape differs by strains of up to 1.2%, and its atoms are displaced by up to 0.14 Å."], "notes_on_the_results": {"notes": ["Relaxed NaVO₃: space group C2/c, 20 atoms in the primitive cell, 13.76 Å³ per atom, 2.94 g/cm³", "The crystal began in space group Cc with 20 atoms in the primitive cell, and ended within 0.03 Å of this higher symmetry.", "Neighbours: Na1 has 6 O (2 at 2.32, 2 at 2.37 and 2 at 2.39 Å) [NaO₆ octahedron, angles 83 to 95°]. Na2 has 6 O (2 at 2.34, 2 at 2.45 and 2 at 2.63 Å). V has 4 O (1 at 1.61, 1 at 1.63 and 2 at 1.78 Å) [VO₄ tetrahedron, uneven bonds]. O1 has 1 V at 1.63 Å and 3 Na (1 at 2.34, 1 at 2.37 and 1 at 2.39 Å). O2 has 1 V at 1.61 Å and 2 Na at 2.32 and 2.45 Å. O3 has 2 V at 1.78 Å (142° apart) and 1 Na at 2.63 Å. The shortest Na–V distance is 3.17 Å, V–V 3.37 Å and Na–Na 3.38 Å.", "DFT ends in this structure both from the starting structure and from a learned potential's guess. Those two relaxations were in r²SCAN, from whose result HSEsol went on.", "Formation energy: −2.406 eV per atom, from bcc Na (space group Im-3m), bcc V (space group Im-3m, ferromagnetic in the lowest state that our search found in HSEsol, unlike the real metal) and O₂ molecules.", "Magnetism: no moments.", "r²SCAN had relaxed the crystal to 13.84 Å³ per atom.", "The first relaxation, in r²SCAN, raised the starting structure's symmetry, so HSEsol began with the higher symmetry.", "Band gap (HSEsol): 5.03 eV, indirect, from Γ to a point near k = (0.67, 0, −0.17). The least direct gap is 5.06 eV, at a point near k = (0.16, 0, −0.21). On this structure r²SCAN's gap is 3.80 eV, and its least direct gap is 3.83 eV. Here k is in the reciprocal axes of the conventional cell."]}, "run_times": {"this_calculation": ["r²SCAN single point, 3 runs (20 atoms): from 4 s (12 k-points) to 23 s (36 k-points, spin-polarised) on 4 vCPUs, summing to 47 s.", "r²SCAN single point (20 atoms, 144 k-points): 18 s on 16 vCPUs (Intel Xeon).", "r²SCAN relaxation (20 atoms, 36 k-points, 9 steps): 34 s on 4 vCPUs (Intel Xeon 6975P-C).", "r²SCAN relaxation, 2 runs (20 atoms): 5 s (30 k-points, 5 steps) and 6 s (144 k-points, 2 steps) on 16 vCPUs (AMD EPYC).", "HSEsol relaxation (20 atoms, 12 k-points, 6 steps): 1.8 min on 16 vCPUs (AMD EPYC).", "r²SCAN single point with band energies, 3 runs (20 atoms, 36 k-points): from 5 s (bands at 34 k-points) to 6 s (bands at 42 k-points) on 16 vCPUs (AMD EPYC), summing to 17 s.", "HSEsol single point with band energies (20 atoms, 18 k-points, bands at 5 k-points): 50 s on 16 vCPUs (AMD EPYC).", "Together these used 60 vCPU-minutes."]}}